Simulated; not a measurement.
{"formula": "Cs2KMnF6", "space_group": "Fm-3m", "property": "the elastic constants, and the bulk, shear and Young's moduli", "method": {"name": "small strains, starting from the crystal as relaxed in AM05", "program": "VASP 6.6.1", "run_in": "AM05", "as_run": ["VASP strained the relaxed crystal, in AM05."], "in_general": "The cell is strained slightly along each independent direction, its atoms are relaxed, and the elastic constants are read from the stresses, in the ground state's own method and magnetic order. The moduli are Hill's means for a dense polycrystal at 0 K. They say how a perfect crystal gives at first, and nothing of when it yields or breaks. Our DFT code, VASP or ABINIT gives the forces and stresses, and our own scripts fit the constants to them. Outside our DFT code they also relax the atoms, and they correct VASP's stress for its cutoff."}, "notes": ["VASP strained the relaxed crystal, in AM05."], "caution": "Some of these results are doubtful; see the notes after them.", "structure": {"cell": {"a": 9.103}, "sites": [["Cs", "8c", 0.25, 0.25, 0.25], ["K", "4a", 0, 0, 0], ["Mn", "4b", 0.5, 0.5, 0.5], ["F", "24e", 0.2858, 0, 0]], "relaxed_in": "AM05", "starting_structure": "a calculated one from the Materials Project"}, "values": {"bulk_modulus_in_GPa": null, "shear_modulus_in_GPa": null, "Young's_modulus_in_GPa": null}, "notes_on_the_results": {"notes": ["Stiffness: a strain of about 1% moves atoms by up to 0.12 Å, which gains up to 3 meV per atom, so the crystal is unstable or nearly so, and there are no reliable elastic constants.", "A linear fit to the stresses all the same gives, in GPa, C₁₁ = −15.0, C₁₂ = 53.9, C₄₄ = 13.0 (atoms relaxed under strains of about 1%, averaged over magnetic domains). By those the crystal would be mechanically unstable. These numbers may be far off, and don't count as results."]}, "run_times": {"this_calculation": ["The learned potential PET-OMat, finite-difference Hessian to precondition DFT's relaxation, 5 runs (10 atoms): 10 to 11 s each on 4 vCPUs (AMD EPYC), summing to 54 s.", "VASP, AM05 relaxation in a fixed cell for the elastic constants, 5 runs (10 atoms, 9×9×9 k-mesh, spin-polarised): from 5.7 min (2 steps) to 5.3 h (12 steps) on 16 vCPUs (AMD EPYC), summing to 11 h.", "VASP, AM05 single point for the elastic constants (10 atoms, 9×9×9 k-mesh, spin-polarised): 4.2 min on 16 vCPUs (AMD EPYC).", "Together these used 179 vCPU-hours."]}}